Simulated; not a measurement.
{"formula": "Ag7ZnAl4", "space_group": "C2/m", "property": "electric field gradients and quadrupole couplings", "method": {"name": "r²SCAN", "program": "dft", "known_error": "In our tests on 74 crystals, 83 quadrupole couplings of various elements lay typically 10% from the measured ones, and within 25% four times in five, though small ones can be far off."}, "caution": "Some of these results are doubtful; see the notes after them.", "structure": {"cell": {"a": 8.469, "b": 4.164, "c": 11.254, "beta": 101.63}, "sites": [["Ag", "2a", 0, 0, 0], ["Ag", "4i", 0.0035, 0, 0.7419], ["Ag", "4i", 0.3322, 0, 0.5815], ["Ag", "4i", 0.3338, 0, 0.8397], ["Zn", "2c", 0, 0, 0.5], ["Al", "4i", 0.3326, 0, 0.3358], ["Al", "4i", 0.3333, 0, 0.0851]], "relaxed_in": "r²SCAN", "starting_structure": "a calculated one from the Alexandria database"}, "values": {"sites": null}, "ground_state": {"method": "r²SCAN", "program": "dft", "energy_above_hull_meV_per_atom": 31, "magnetic_order": "none"}, "notes_on_the_results": {"notes": ["The gradients are for atoms at rest. Vzz is the tensor's principal value of largest size, in 10²¹ V/m², and η its asymmetry. C_Q is the size of eQVzz/h, for ²⁷Al, which has spin 5/2 and Q = +146.6 mb (Stone, IAEA, INDC(NDS)-0833, 2021). A site's number counts its element's sites in the structure's order. None is given as a value, since a gradient at Al didn't settle.", "The gradient at Al1 didn't settle, since its Vzz of about +0.22 changes by 0.06 on a coarser mesh of k-points.", "The gradient at Al2 didn't settle, since its Vzz of about −0.10 changes by 0.07 on a coarser mesh of k-points.", "Vzz at other sites: Ag1 +3.51, Ag2 +1.72, Ag3 +2.90, Ag4 +1.72, Zn +0.74.", "At another element's site that isn't called unsure, a coarser mesh of k-points may change the gradient by up to a quarter, or by 0.04 × 10²¹ V/m² where it is small."]}, "run_times": {"this_property": ["r²SCAN single point with electric field gradients, 2 runs (12 atoms): 11 s (480 k-points) and 20 s (1,080 k-points) on 16 vCPUs (AMD EPYC)."]}}